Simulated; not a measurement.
{"series": "Capture at the levels of Si_B in cubic BN", "what_changes": "the charge", "about": "These values are gathered from the members' own records, and the series may have further members that aren't given here. A pair of members is compared in the methods that have both. The methods disagree on it if two put it in opposite orders, each by more than any stated margin, and it's otherwise too close to tell if one is within that margin. Signs are counted likewise. A percentage is null where the mean size is within the margin. Agreement between methods doesn't show that they're right.", "quantities": [{"quantity": "the level above the valence band, in eV", "methods_and_checks": ["DFT, in supercells of 120 to 224 sites, with the screened hybrid HSE06, r²SCAN with 1/ε∞ of exact exchange (DD-r²SCAN), the middle-range hybrid HISS and plain r²SCAN. Each has its own band edges and its own curves, along the line between the two charges' minima. A small v is a vacancy. HSE06's levels passed their lab check, missing 55 measured ones, mostly in Si, Ge and GaN, by 0.13 eV on average (10% of the gap), while HISS's and r²SCAN's failed it. HSE06's differences within a host missed by 0.14 eV, nearly their own mean size, its only three in oxides were about 0.4 eV too shallow, and no gate oxide or silicon nitride was checked."], "members": [{"member": "(+1/0)", "note": "0 is never the stable charge. Its own record has further notes.", "HSE06": 5.76, "DD-r²SCAN": 6.34, "HISS": 6.58}, {"member": "(0/-1)", "note": "0 is never the stable charge. Its own record has further notes.", "HSE06": 5.71, "DD-r²SCAN": 6.0, "HISS": 6.01}], "agreement": {"margin": 0.03, "all methods": {"on_each_member's_sign": {"agree": 2, "disagree": 0}, "on_each_pair's_order": {"disagree": 0}}, "DD-r²SCAN against HSE06": {"on_each_member's_sign": {"agree": 2, "disagree": 0}, "on_each_pair's_order": {"disagree": 0}, "mean_difference": 0.435, "mean_absolute_difference_as_percent_of_the_mean_size": 7.6, "mean_absolute_difference_in_changes_between_members_as_percent_of_their_mean_size": 580.0}, "HISS against HSE06": {"on_each_member's_sign": {"agree": 2, "disagree": 0}, "on_each_pair's_order": {"disagree": 0}, "mean_difference": 0.56, "mean_absolute_difference_as_percent_of_the_mean_size": 9.8, "mean_absolute_difference_in_changes_between_members_as_percent_of_their_mean_size": 1040.0}}}, {"quantity": "the mean of the two charges' relaxation energies, in eV", "methods_and_checks": ["DFT, in supercells of 120 to 224 sites, with the screened hybrid HSE06, r²SCAN with 1/ε∞ of exact exchange (DD-r²SCAN), the middle-range hybrid HISS and plain r²SCAN. Each has its own band edges and its own curves, along the line between the two charges' minima. A small v is a vacancy. These missed their lab check: 20 in HSE06, mostly in GaN, were too large by 0.17 eV on average (53% of their mean), as an offset and not a factor, though changes within a host were good to 28%."], "members": [{"member": "(+1/0)", "note": "0 is never the stable charge. Its own record has further notes. DD-r²SCAN's and HISS's rest on an extended curve.", "HSE06": 0.23}, {"member": "(0/-1)", "note": "0 is never the stable charge. Its own record has further notes. HSE06's, DD-r²SCAN's and HISS's rest on an extended curve.", "DD-r²SCAN": 3.08}]}, {"quantity": "the classical barrier to capturing an electron, in eV, where the level is in the gap and the curves give one under 2.5", "methods_and_checks": ["DFT, in supercells of 120 to 224 sites, with the screened hybrid HSE06, r²SCAN with 1/ε∞ of exact exchange (DD-r²SCAN), the middle-range hybrid HISS and plain r²SCAN. Each has its own band edges and its own curves, along the line between the two charges' minima. A small v is a vacancy. These missed their lab check: half of 16 in HSE06 were 0.12 to 2.3 eV where the measured activation energy is under 0.09, so a high one doesn't show that the real capture is slow."], "members": [{"member": "(+1/0)", "note": "0 is never the stable charge. Its own record has further notes. DD-r²SCAN's and HISS's rest on an extended curve.", "HSE06": 0.04, "DD-r²SCAN": 0.04}, {"member": "(0/-1)", "note": "0 is never the stable charge. Its own record has further notes. HSE06's and HISS's rest on an extended curve."}]}]}